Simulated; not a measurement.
{"title": "A matched pair for the selective deposition of HfO₂: Hf(NMe₂)₄, with SiMe₃(NMe₂) as the inhibitor, on H-covered Ru and on HfO₂", "precursor": "Hf(NMe₂)₄ [tetrakis(dimethylamido)hafnium]", "inhibitor": "SiMe₃(NMe₂) [(dimethylamino)trimethylsilane]", "co-reactant": "H₂O [water]", "series": ["Selective deposition: Hf(NMe₂)₄ [tetrakis(dimethylamido)hafnium], after SiMe₃(NMe₂) [(dimethylamino)trimethylsilane], on two surfaces. The first is each member in turn, and the second is amorphous HfO₂ with 6.7 OH per nm²"], "method": "Plane-wave PAW DFT, on periodic slabs. Learned potentials quenched any glass and proposed the poses and paths, and r²SCAN+rVV10 refined the lowest, so it gives the structures, bond lengths and charges. The other functionals' energies are single points on those structures, with hybrids only where the slab has a gap. A lower pose or path may exist, and only a few sorts of first reaction were searched. On a layer those were up to three sorts at what is left of the surface, and one attack on the inhibitor.", "known_errors": "Such calculations failed our test of whether they predict a measured selectivity. A kinetic rule, which we fixed beforehand, turned their energies into a call of growth on one surface, on the other, or with no selectivity. It was right for 22 of 50 published cases (44%), where always saying “no selectivity” is right for 25. Of the 25 selective cases it got 6 and had 3 backwards, and it called 9 of the other 25 selective. Where all the functionals agreed it was right for 19 of 38. On 24 further cases it got 11, as does that same guess. This tests the slabs, the energies and that rule together, and says nothing of any one energy's accuracy. The simpler comparisons of rates that are given here weren't tested themselves, and neither they nor the methods' agreement should be read as a forecast of whether or where a film grows. Each surface is one small, ideal patch, which is taken to stay as it is. A rate is that of the most reactive site that was found, however scarce, so a face with few such sites can seem as reactive as one with many. Steps, grain boundaries, dirt, later reactions, the precursor's decomposition in the gas and the growth of nuclei are left out, so a ratio of first steps' rates isn't a film's selectivity. This method's transition states missed our check against measurements: r²SCAN+rVV10 put 18 of 19, mostly of small molecules on silicon and metals, lower against the gas than experiments do, and was off by 0.38 eV on average (76% of their mean size, or 3.7 decades in a rate at 250 °C), and rev-vdW-DF2 by 0.30 eV (59%). A second check judged r²SCAN+rVV10's mean errors by pass marks that we fixed beforehand. Its measurements are mostly of small molecules, and its desorptions mostly of weakly bound ones, near 200 K. The 55 free-energy barriers to desorption from metals were 22% off, mostly too high, which passes, but is no better than guessing one value for all (rev-vdW-DF2 was 30% off, mostly too low, and misses). Without Au and Ag r²SCAN+rVV10's error is 32%, which would miss. The 31 on bare oxides and graphite were 18% off, which passes (rev-vdW-DF2 was 29% off, and misses). The 20 prefactors of desorption were 1.5 decades off, mostly too high, which only just passes, but is no better than guessing one value for all. The 16 free-energy barriers to a first reaction on metals were 26% off, mostly too low, which misses (rev-vdW-DF2 was 26% off, mostly too low, and misses). The 14 free-energy barriers to a layer's decomposition on metals were 51% off, mostly too high, which misses, and is no better than guessing one value for all (rev-vdW-DF2 was 50% off, and misses). The worst was four times too high, in a perfect layer that left its fragments no free site, and 3 more layers gave no value. The 10 chances that a precursor reacts at a collision were 4.2 decades off, too high in 8, which misses, and is no better than guessing one value for all (rev-vdW-DF2 was 4.0 decades off, too high in 8, and misses). About half of those references are our estimates from the dose that saturates a face, whereas the calculation is for its best site. The 12 chances that H₂ or CH₄ reacts at a collision with a metal were 1.6 decades off, too high in 12, which passes (rev-vdW-DF2 was 1.0 decades off, too high in 10, and passes). The 43 full layers' densities were 27% off, which misses. On metals the outcome was right for 42 of 43 molecules that react on heating, and 18 of 27 that leave whole, which misses. Another 5 of its slowest cases hadn't ended. No rate was checked for a precursor of Mo, Ru or Hf, on a native oxide, or for any precursor on a layer.", "definitions": "Energies are electronic ones, in eV, with no zero-point term. A binding energy, a top and a reaction energy count from the surface and the molecule apart, and are negative where they lie lower. A reaction's top is its highest saddle, or what stands in for one, and its products may lie higher still. Its barrier is that top above the whole molecule's bound state, as it's given. No barrier was searched between that state and the gas or a path's start, so the desorption barrier is taken as the binding's size. A reaction's values are those of the site where its path was followed, and its product may lie lower at another. A table of the fastest reaction's rates takes each method's own fastest at each temperature. But on a layer each reaction's way in from the gas was followed too, and gives the top where it's the harder step. A layer's loss counts from the intact layer, with any co-reactant apart. It's that of one of the better-held molecules, so a weaker one may go sooner, and the last ones later. A method that has no value for it is given r²SCAN+rVV10's in the fates. Those and the uptakes are a freshly dosed layer's, before any co-reactant. A star marks what is bound to the surface, and ·H a molecule or ligand that has taken up a hydrogen.", "rates": {"about": "Rates are by transition-state theory, from each named method's energies on r²SCAN+rVV10's structures, with a value for each temperature. The spread is the range of the methods' logarithms. rev-vdW-DF2 and optB88-vdW are close kin, so their agreement shows little. Gases are ideal, with their translation, rigid rotation, symmetry number and spin. Calculated vibrations are r²SCAN+rVV10's harmonic ones, of the whole molecule and of the surface's light atoms that it engages. A small imaginary one counts as real, and any under 50 cm⁻¹ is raised to that. Estimated vibrations come from a rule of ours, which turns a gas's rigid motions into soft vibrations and is fitted to calculated ones, so their prefactors are only typical ones. On 919 calculated states, most of them outside that fit, it misses the free energy's thermal part by 12% on average (about 13-fold in a rate at 280 °C), and by far more with bulky ligands, so it's shifted to match a like calculated state where there is one. For a bulky precursor that is bonded or reacting on an insulator's layer, that shift instead comes from fits of ours to how tightly its structure is held, made on about 4,000 calculated states. With each face left out in turn, they miss those states' thermal part by 5% on average (about threefold in a rate at 250 °C). They're less sure in the most crowded states, and at a top that is no saddle. Every site is taken to cover 0.2 nm², to match the calculated one, to ignore its neighbours and to trap each molecule that strikes it while it's empty. Desorption follows from that by detailed balance. “At once” marks a constant over kT/h, about 10¹³ s⁻¹, where this theory fails and no spread is given. A reaction's rate is how fast an unreacted site is converted for good, if that were its only reaction. A product can fall back until its by-product leaves, or until a further step uses it up, which is assumed to take a second. Only the time that a site spends unreacted is counted, so a rate can exceed that step's. A layer's group that leaves as a molecule counts as lost only once it's in the gas. An H atom that splits off an arriving molecule on a metal is assumed not to return. The rate includes the wait for a molecule, so it can't exceed the collisions, and methods that all reach that limit may still differ on the barrier. Tunnelling, other conformers and a weakly bound molecule's free gliding are left out, so the spread isn't the whole error. These are single steps on an ideal face, and not rates of growth.", "celsius": [150, 250, 350], "pressures_Pa": {"precursor": 10, "inhibitor": 100, "co-reactant": 100}}, "surfaces": {"H-covered Ru": {"is": "Ru(0001), with a full layer of H in fcc hollows", "work_function_eV": {"r²SCAN+rVV10": 5.07}}, "HfO₂": {"is": "amorphous HfO₂ with 6.7 OH per nm²", "note": "This is one patch of 1.2 nm² of one glass, whose sites differ from each other and from other patches'.", "slab's_band_edges_from_the_vacuum_eV": {"r²SCAN+rVV10": {"highest_filled": -5.69, "lowest_empty": -1.4}, "HSE06-D3(BJ)": {"highest_filled": -6.39, "lowest_empty": -1.07}}}}, "precursor_on_the_clean_surfaces": {"H-covered Ru": {"cell": "1.01 nm², 80 atoms before the gas, 3×3 k-points and 510 eV", "doubts": ["A ligand's leaving with one of the face's H wasn't among the sorts that were searched, and its top might be lower."], "whole_molecule": {"held_by": "no bond or hydrogen bond, going by distances", "shortest_distances_Å": {"its Hf to the face's Ru": 4.06}, "bader_charge_of_the_bound_molecule_e": 0.22, "binding_energy_eV": {"r²SCAN+rVV10": -1.17, "rev-vdW-DF2": -0.92, "optB88-vdW": -1.19, "spread": "0.27 eV (23%)"}, "vibrations": "calculated", "desorption": {"log10_rate_constant_per_second": {"r²SCAN+rVV10": [7.4, 9.9, 11.5], "rev-vdW-DF2": [10.4, 12.3, "at once"], "optB88-vdW": [7.1, 9.7, 11.3], "spread": [3.3, 2.6, null]}}}, "fastest_reaction_by_r²SCAN+rVV10_at_250_C": {"equation": "Hf(NMe₂)₄ → HfC₈H₂₄N₄(H)*, with what it took from the face in brackets, and then C₂H₇N leaves to the gas, taking the face's H with it", "doubts": ["Some of these results are doubtful; see the notes after them."], "sort": "a reaction in which its N bonds to the face's H", "lengths_at_its_top_Å": {"N–H, forming": 1.73}, "desorption_barrier_of_the_by_product_eV": {"r²SCAN+rVV10": 0.56, "rev-vdW-DF2": 0.48, "optB88-vdW": 0.58, "spread": "0.10 eV (18%)"}, "vibrations": "calculated", "notes_on_the_results": {"doubts": ["Its by-product was taken away and the rest relaxed. A short scan of any bond that held it met nothing harder than the reaction itself, but no saddle was searched for, so the rate is an upper limit.", "Its reaction energy is that of a lower form of the product, to which no way was calculated."]}}, "other_reactions": [{"equation": "Hf(NMe₂)₄ → Hf(NMe₂)₃* + NMe₂*", "doubts": ["Some of these results are doubtful; see the notes after them."], "r²SCAN+rVV10": {"reaction_energy_eV": -0.68}, "notes_on_the_results": {"doubts": ["Its top is a constrained structure, and no saddle.", "At 250 °C its product mostly falls back.", "On its path the molecule comes near its periodic image, so the values include that contact."]}}, {"equation": "Hf(NMe₂)₄ → C₈H₂₃HfN₄* + H*, by C–H scission", "no_result": "DFT followed it, but its top, its product or its rate was unsound, so its values are left out. As calculated it wasn't clearly faster than those that are given, though it might be."}]}, "HfO₂": {"cell": "1.19 nm², 105 atoms before the gas, 1×1 k-points and 540 eV", "doubts": ["Some of these results are doubtful; see the notes after them."], "whole_molecule": {"held_by": "1 bond between its Hf and the face's O, 1 bond between its N and the face's Hf and 1 hydrogen bond between its N and the face's H", "shortest_distances_Å": {"its Hf to the face's O": 2.13, "its N to the face's Hf": 2.33, "its N to the face's H": 1.88}, "its_most_stretched_bond": "Hf–N, by 11%", "bader_charge_of_the_bound_molecule_e": 0.07, "binding_energy_eV": {"r²SCAN+rVV10": -2.19, "rev-vdW-DF2": -1.83, "optB88-vdW": -2.14, "HSE06-D3(BJ)": -2.18, "ωB97M-V": -2.24, "spread": "0.41 eV (19%)"}, "vibrations": "calculated", "desorption": {"log10_rate_constant_per_second": {"r²SCAN+rVV10": [-2.5, 2.2, 5.5], "rev-vdW-DF2": [1.7, 5.7, 8.3], "optB88-vdW": [-1.9, 2.7, 5.9], "HSE06-D3(BJ)": [-2.4, 2.3, 5.5], "ωB97M-V": [-3.2, 1.7, 5.0], "spread": [4.9, 4.0, 3.3]}}}, "fastest_reaction_by_r²SCAN+rVV10_at_250_C": {"equation": "O–H* + Hf(NMe₂)₄ → O–Hf(NMe₂)₃* + HNMe₂", "doubts": ["Some of these results are doubtful; see the notes after them."], "sort": "exchange of its NMe₂ with the face's O–H", "lengths_at_its_top_Å": {"O–H, parting": 1.1, "H–N, forming": 1.5, "Hf–O, forming": 2.56}, "desorption_barrier_of_the_by_product_eV": {"r²SCAN+rVV10": 1.08, "rev-vdW-DF2": 0.94, "optB88-vdW": 1.08, "HSE06-D3(BJ)": 0.92, "ωB97M-V": 1.17, "spread": "0.25 eV (23%)"}, "vibrations": "calculated and estimated", "notes_on_the_results": {"doubts": ["Another proposed path, which might be lower, came to nothing in DFT."]}}, "other_reactions": [{"equation": "Hf(NMe₂)₄ → HfC₈H₂₄N₄(H)*, with what it took from the face in brackets", "no_result": "DFT followed it, but its top, its product or its rate was unsound, so its values are left out. As calculated it wasn't clearly faster than those that are given, though it might be."}, {"equation": "Hf(NMe₂)₄ → Hf(NMe₂)₃* + NMe₂*", "no_result": "DFT followed it, but its top, its product or its rate was unsound, so its values are left out. As calculated it wasn't clearly faster than those that are given, though it might be."}], "notes_on_the_results": {"doubts": ["The face has rearranged under the bound molecule, in that 1 of its Hf–O bonds parted. The binding includes that, and no barrier to it was searched for."]}}}, "inhibitor_on_the_clean_surfaces": {"H-covered Ru": {"cell": "1.01 nm², 80 atoms before the gas, 3×3 k-points and 510 eV", "doubts": ["A ligand's leaving with one of the face's H wasn't among the sorts that were searched, and its top might be lower."], "whole_molecule": {"held_by": "no bond or hydrogen bond, going by distances", "shortest_distances_Å": {"its H to the face's Ru": 2.95}, "bader_charge_of_the_bound_molecule_e": 0.04, "binding_energy_eV": {"r²SCAN+rVV10": -0.71, "rev-vdW-DF2": -0.61, "optB88-vdW": -0.77, "spread": "0.16 eV (23%)"}, "vibrations": "calculated", "desorption": {"log10_prefactor_per_second_at_250_C": 16.9, "log10_rate_constant_per_second": {"r²SCAN+rVV10": [9.6, 11.0, 11.9], "rev-vdW-DF2": [10.8, 11.9, 12.7], "optB88-vdW": [8.8, 10.4, 11.4], "spread": [2.0, 1.5, 1.3]}}}, "fastest_reaction_by_r²SCAN+rVV10_at_250_C": {"equation": "SiMe₃(NMe₂) → C₅H₁₄NSi* + H*, by C–H scission", "doubts": ["Some of these results are doubtful; see the notes after them."], "sort": "scission of one of its C–H bonds", "lengths_at_its_top_Å": {"C–H, parting": 2.31}, "bader_charge_of_the_gas's_atoms_at_its_end_e": 0.4, "reaction_energy_eV": {"r²SCAN+rVV10": 0.39, "rev-vdW-DF2": 0.46, "optB88-vdW": 0.39, "spread": "0.07 eV (18%)"}, "vibrations": "calculated", "log10_prefactor_per_second_at_250_C": 12.1, "notes_on_the_results": {"doubts": ["By r²SCAN+rVV10 at 250 °C its H could return within a second, so its rate holds only if that H is carried off.", "Its saddle is very loose, or another motion's."]}}, "other_reactions": [{"equation": "SiMe₃(NMe₂) → SiMe₃* + NMe₂*", "r²SCAN+rVV10": {"reaction_energy_eV": 0.7}, "notes_on_the_results": {"doubts": ["At 250 °C its product mostly falls back."]}}]}, "HfO₂": {"cell": "1.19 nm², 105 atoms before the gas, 1×1 k-points and 540 eV", "whole_molecule": {"held_by": "1 bond between its N and the face's Hf", "shortest_distances_Å": {"its N to the face's Hf": 2.73}, "its_most_stretched_bond": "Si–N, by 4%", "bader_charge_of_the_bound_molecule_e": 0.02, "binding_energy_eV": {"r²SCAN+rVV10": -1.17, "rev-vdW-DF2": -0.89, "optB88-vdW": -1.18, "HSE06-D3(BJ)": -1.27, "ωB97M-V": -1.31, "spread": "0.42 eV (36%)"}, "vibrations": "calculated", "desorption": {"log10_prefactor_per_second_at_250_C": 19.3, "log10_rate_constant_per_second": {"r²SCAN+rVV10": [6.9, 9.3, 10.9], "rev-vdW-DF2": [10.4, 12.1, "at once"], "optB88-vdW": [6.9, 9.3, 10.9], "HSE06-D3(BJ)": [5.8, 8.4, 10.1], "ωB97M-V": [5.3, 8.0, 9.8], "spread": [5.1, 4.1, null]}}}, "fastest_reaction_by_r²SCAN+rVV10_at_250_C": {"equation": "O–H* + SiMe₃(NMe₂) → O–SiMe₃* + HNMe₂", "sort": "exchange of its NMe₂ with the face's O–H", "lengths_at_its_top_Å": {"O–H, parting": 1.67, "H–N, forming": 1.04, "Si–O, forming": 1.85}, "reaction_energy_with_the_by_product_in_the_gas_eV": {"r²SCAN+rVV10": -0.96, "rev-vdW-DF2": -0.85, "optB88-vdW": -0.94, "HSE06-D3(BJ)": -1.02, "ωB97M-V": -0.95, "spread": "0.17 eV (18%)"}, "desorption_barrier_of_the_by_product_eV": {"r²SCAN+rVV10": 0.95, "rev-vdW-DF2": 0.84, "optB88-vdW": 1.01, "HSE06-D3(BJ)": 0.97, "ωB97M-V": 0.93, "spread": "0.17 eV (18%)"}, "vibrations": "calculated", "log10_prefactor_per_second_at_250_C": 11.8}, "other_reactions": [{"equation": "SiMe₃(NMe₂) → SiMe₃* + NMe₂*, with further changes of bonds", "doubts": ["Some of these results are doubtful; see the notes after them."], "r²SCAN+rVV10": {"reaction_energy_eV": -1.41}, "notes_on_the_results": {"doubts": ["Bonds other than its own changed too, and the energies include that.", "Its reaction energy is that of a lower form of the product, to which no way was calculated."]}}]}}, "inhibitor_layers": {"H-covered Ru": {"no_layer": "No layer was built, since by r²SCAN+rVV10 the whole molecule leaves within a second even at 100 °C, and no reaction that was found would leave a lasting product within an hour at 1 kPa and up to 400 °C."}, "HfO₂": {"height_Å": 3.5, "bonds_to_the_face": {"Si–O": {"for_each_molecule": 1.0, "mean_Å": 1.66}}, "share_of_the_face_hidden_from_above": 0.76, "widest_opening_from_above_Å": 3.5, "widest_opening_with_one_missing_Å": 5.1, "face's_protons_left_in_the_cell": {"O–H": 5}, "energy_of_adding_the_first_eV": {"r²SCAN+rVV10": -1.02, "rev-vdW-DF2": -0.89, "optB88-vdW": -1.01, "HSE06-D3(BJ)": -1.08, "ωB97M-V": -1.03, "spread": "0.19 eV (19%)"}, "loss_by_heat": {"equation": "C₃H₉OSi* + H* → C₃H₁₀OSi", "note": "In r²SCAN+rVV10 its top is crossed far faster than this, and the rate is set by the escape of what leaves.", "reaction_energy_with_the_by_product_adsorbed_eV": {"r²SCAN+rVV10": 0.79, "rev-vdW-DF2": 0.72, "optB88-vdW": 0.72, "HSE06-D3(BJ)": 0.78, "ωB97M-V": 0.82, "spread": "0.10 eV (13%)"}, "reaction_energy_with_the_by_product_in_the_gas_eV": {"r²SCAN+rVV10": 2.28, "rev-vdW-DF2": 2.02, "optB88-vdW": 2.25, "HSE06-D3(BJ)": 2.31, "ωB97M-V": 2.36, "spread": "0.34 eV (15%)"}, "vibrations": "calculated", "log10_rate_per_molecule_per_second": {"r²SCAN+rVV10": [-7.8, -2.8, 0.5], "rev-vdW-DF2": [-4.7, -0.3, 2.6], "optB88-vdW": [-7.4, 0.8], "HSE06-D3(BJ)": [-8.2, -3.1, 0.3], "ωB97M-V": [-8.7, -3.6, -0.1]}}, "loss_by_H₂O": {"equation": "C₃H₉OSi* + H₂O → C₃H₁₀OSi + OH*", "reaction_energy_with_the_by_product_in_the_gas_eV": {"r²SCAN+rVV10": 0.47, "rev-vdW-DF2": 0.45, "optB88-vdW": 0.6, "HSE06-D3(BJ)": 0.62, "ωB97M-V": 0.55, "spread": "0.17 eV (36%)"}, "vibrations": "calculated", "log10_rate_per_molecule_per_second": {"r²SCAN+rVV10": [0.6, 1.0, 1.1], "rev-vdW-DF2": [0.1, 0.3, 0.5], "optB88-vdW": [0.1, 0.5, 0.7], "HSE06-D3(BJ)": [-0.7, -0.3, 0.0], "ωB97M-V": [-0.4, 0.3, 0.5], "spread": [1.3, 1.3, 1.1]}}}}, "precursor_on_a_full_layer": {"HfO₂": {"note": "These take the layer as given, though r²SCAN+rVV10 doesn't show it to stay at 350 °C.", "cell": "1.19 nm², with 141 atoms in the slab and its layer, 1×1 k-points and a cutoff of 540 eV", "not_searched": ["The clean face's reaction Hf(NMe₂)₄ → Hf(NMe₂)₃* + NMe₂* wasn't searched here."], "whole_molecule": {"held_by": "no bond or hydrogen bond, going by distances", "shortest_distances_Å": {"its N to an inhibitor's H": 2.48}, "height_of_its_Hf_above_the_undisturbed_layer's_highest_heavy_atom_Å": 0.6, "bader_charge_of_the_bound_molecule_e": 0.01, "binding_energy_eV": {"r²SCAN+rVV10": -0.94, "rev-vdW-DF2": -0.76, "optB88-vdW": -1.22, "HSE06-D3(BJ)": -1.06, "ωB97M-V": -1.1, "spread": "0.46 eV (49%)"}, "vibrations": "estimated", "desorption": {"log10_prefactor_per_second_at_250_C": 19.1, "log10_rate_constant_per_second": {"r²SCAN+rVV10": [9.2, 11.1, 12.4], "rev-vdW-DF2": [11.4, 12.9, "at once"], "optB88-vdW": [5.9, 8.5, 10.1], "HSE06-D3(BJ)": [7.8, 10.0, 11.4], "ωB97M-V": [7.3, 9.6, 11.1], "spread": [5.5, 4.4, null]}}}, "fastest_reaction_by_r²SCAN+rVV10_at_250_C": {"equation": "Hf(NMe₂)₄ → HfC₈H₂₄N₄(H)*, with what it took from the face in brackets", "doubts": ["Some of these results are doubtful; see the notes after them."], "sort": "a reaction in which the face's O–H bond parts", "lengths_at_its_top_Å": {"O–H, parting": 1.2, "N–H, forming": 1.34}, "reaction_energy_eV": {"r²SCAN+rVV10": -0.79, "rev-vdW-DF2": -0.58, "optB88-vdW": -1.09, "HSE06-D3(BJ)": -0.82, "ωB97M-V": -0.91, "spread": "0.51 eV (65%)"}, "vibrations": "calculated and estimated", "log10_prefactor_per_second_at_250_C": 10.8, "notes_on_the_results": {"doubts": ["By r²SCAN+rVV10 at 250 °C its product mostly falls back, so its rate rests on the assumed further step, and would be higher if that is quicker.", "Its product has a HfC₈H₂₅N₄ with no bond to the face or the layer. Whether that would stay wasn't calculated."]}}, "other_reactions": [{"equation": "O–H* + Hf(NMe₂)₄ → O–Hf(NMe₂)₃* + HNMe₂", "doubts": ["Some of these results are doubtful; see the notes after them."], "notes_on_the_results": {"doubts": ["The search drew one of the face's own O atoms 2.1 Å up in the products, and the energies include that. No barrier to that was calculated.", "Other bonds changed too, or an inhibitor was pushed up, and the energies include that."]}}, {"equation": "O–[C₃H₉Si]* + Hf(NMe₂)₄ → O–Hf(NMe₂)₃* + [C₃H₉Si]NMe₂, where the inhibitor's group is in square brackets", "doubts": ["Some of these results are doubtful; see the notes after them."], "notes_on_the_results": {"doubts": ["Its saddle wasn't followed down to the reactants and the products.", "Other bonds changed too, or an inhibitor was pushed up, and the energies include that."]}}]}}, "precursor_on_a_layer_with_one_molecule_missing": {"HfO₂": {"note": "These take the layer as given, though r²SCAN+rVV10 doesn't show it to stay at 350 °C.", "cell": "1.19 nm², with 129 atoms in the slab and its layer, 1×1 k-points and a cutoff of 540 eV", "not_searched": ["The clean face's reaction Hf(NMe₂)₄ → Hf(NMe₂)₃* + NMe₂* wasn't searched here."], "whole_molecule": {"held_by": "no bond or hydrogen bond, going by distances", "shortest_distances_Å": {"its H to the face's Hf": 2.69}, "height_of_its_Hf_above_the_undisturbed_layer's_highest_heavy_atom_Å": 0.2, "bader_charge_of_the_bound_molecule_e": 0.01, "binding_energy_eV": {"r²SCAN+rVV10": -1.04, "rev-vdW-DF2": -0.9, "optB88-vdW": -1.33, "HSE06-D3(BJ)": -1.25, "ωB97M-V": -1.15, "spread": "0.43 eV (41%)"}, "vibrations": "estimated", "desorption": {"log10_prefactor_per_second_at_250_C": 19.1, "log10_rate_constant_per_second": {"r²SCAN+rVV10": [8.1, 10.2, 11.6], "rev-vdW-DF2": [9.7, 11.5, 12.7], "optB88-vdW": [4.6, 7.4, 9.3], "HSE06-D3(BJ)": [5.6, 8.2, 9.9], "ωB97M-V": [6.8, 9.1, 10.7], "spread": [5.1, 4.1, 3.4]}}}, "other_reactions": [{"doubts": ["Its top is a structure with a sum of its reacting bonds' lengths held where, in DFT's own scan along that, the force on its spring changed sign.", "Some of these results are doubtful; see the notes after them."], "notes_on_the_results": {"doubts": ["Its top is a constrained structure, and no saddle.", "Other bonds changed too, or an inhibitor was pushed up, and the energies include that."]}}]}}, "comparison": {"about": "These are calculated steps on ideal slabs, and no forecast of whether or where a film grows, even where the methods agree. A rule that we built on such steps called 22 of 50 published cases of selective deposition rightly (44%), where always saying “no selectivity” gets 25. What follows comes from the same states as the rates above. The precursor's uptake is how often an empty site gains it for at least a second. Where the bound molecule stays that long, every collision is assumed to count, less any that a calculated saddle before that state turns back. Otherwise it's the collisions times the chance of its likeliest reaction that leaves its central atom there. It has a range where a product can fall back or carry that atom off, or where the whole molecule, if it ignored its neighbours, would fill most sites but leaves within a second, as the further step that uses that state up takes a second or no time. Where r²SCAN+rVV10 has a by-product leave within that second, its calculated exit is the further step, and gives no range. By our own criterion the inhibitor stays where a lone molecule takes the layer's form within 100 s at 100 Pa, and then can't return to the gas within a second. A form that loses an H to a metal, or an acidic one to a bare metallic nitride's N or a metal's adsorbed O (whose hop to the metal is assumed), stays instead unless it's over 0.2 eV uphill in free energy, with that H adsorbed or gone as H₂ at 0.1 Pa, and always where we lack the H's energy. The layer is then taken to be complete, unless heat removes one of its molecules, or takes one over the top of a scission on a metal (other than a β hydrogen's), within a second, which may only thin it, and the precursor then has no rate. Nor has it where a form that wouldn't last crosses such a top, or loses one of two fragments other than H, sooner than it returns to the gas. Otherwise, where no form stays the surface is taken to be clean, though a few molecules may still break there, and where only another form does, whose layer wasn't calculated, the precursor has no rate. A layer is full by our own cut-off on what a further molecule gains, and a missing molecule's site is as it was before the inhibitor came. Further bonds, cross-links and reactions of a molecule's leftover ligands are left out, and only a few sorts of loss were searched. A form that has given off a by-product is assumed not to return, though on a hydroxylated oxide it might, by taking a neighbouring OH's proton.", "the_inhibitor's_fate": {"H-covered Ru": {"r²SCAN+rVV10": ["doesn't stay", "doesn't stay", "doesn't stay"], "rev-vdW-DF2": ["doesn't stay", "doesn't stay", "doesn't stay"], "optB88-vdW": ["doesn't stay", "doesn't stay", "doesn't stay"]}, "HfO₂": {"r²SCAN+rVV10": ["stays", "stays", "thins or decomposes"], "rev-vdW-DF2": ["stays", "stays", "thins or decomposes"], "optB88-vdW": ["stays", "stays", "thins or decomposes"], "HSE06-D3(BJ)": ["stays", "stays", "thins or decomposes"], "ωB97M-V": ["stays", "stays", "stays"]}}, "log10_of_the_precursor's_uptake_on_H-covered Ru_over_that_on_HfO₂": {"without the inhibitor": {"r²SCAN+rVV10": [-1.2, -2.2, -2.8], "rev-vdW-DF2": [-2.9, -3.6, -3.8], "optB88-vdW": [-0.2, -1.1, -1.9], "spread": [2.7, 2.5, 1.9]}}, "at_250_C": {"the inhibitor": "By r²SCAN+rVV10, on H-covered Ru the inhibitor doesn't stay, and on HfO₂ it stays. On HfO₂ heat removes a better-held molecule of the layer in about 10^3 s (C₃H₉OSi* + H* → C₃H₁₀OSi, +2.3 eV). What that leaves can differ from the calculated gap. On HfO₂ H₂O removes a better-held molecule of the layer in about 10^-1 s (C₃H₉OSi* + H₂O → C₃H₁₀OSi + OH*, +0.5 eV). What that leaves can differ from the calculated gap. On HfO₂ one more molecule would still lower the free energy, by about 0.8 eV, so a real layer is probably denser, and may block better. The film's own surface is like HfO₂, so in this model further doses of the inhibitor would fare on the film as they do there.", "without the inhibitor": "By r²SCAN+rVV10, on H-covered Ru the precursor is taken up by reacting (Hf(NMe₂)₄ → HfC₈H₂₄N₄(H)*, with what it took from the face in brackets, and then C₂H₇N leaves to the gas, taking the face's H with it), at about 10^2 s⁻¹. On H-covered Ru part of that reaction's way has no calculated top, so the rate may be too high. On H-covered Ru every H is taken to stay, but some may leave as H₂ at this temperature, and the uptake at the freed atoms, which is left out, could be far faster and so overturn any lead of the other face's. On HfO₂ the precursor is taken up by reacting (O–H* + Hf(NMe₂)₄ → O–Hf(NMe₂)₃* + HNMe₂), at about 10^4 s⁻¹. Its calculated uptake is at least tenfold faster on HfO₂ by all 3 methods. It's over 1 s⁻¹ on both by all 3 methods."}}, "run_times": {"about": "Measured hours of all the calculations that this pair draws on, most of which other records share. A card is a GPU.", "programs": ["dft", "dft", "PET-MAD-S 1.6.0", "simple-dftd3 1.7"], "r²SCAN+rVV10": {"core_hours": 1753.59}, "rev-vdW-DF2": {"core_hours": 72.49}, "optB88-vdW": {"core_hours": 89.44}, "HSE06-D3(BJ)": {"core_hours": 12.44, "card_hours": 0.41}, "ωB97M-V": {"core_hours": 35.39, "card_hours": 0.89}, "searches, and other runs": {"core_hours": 555.31, "card_hours": 0.27}}}